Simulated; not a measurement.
{"formula": "RbCaF3", "space_group": "Pm-3m", "property": "relaxed structure and ground state", "method": {"name": "optB86b-vdW", "program": "VASP 6.6.1", "in_general": "The crystal is relaxed with density functional theory in VASP, a plane-wave PAW code, using optB86b-vdW, a nonlocal van der Waals functional, with spin. DFT starts from a learned potential's guess (PET-MAD or PET-OMat) where that lies near the starting structure, and from the starting structure too where the guess goes far. A few collinear magnetic orders are tried wherever a moment survives, and the relaxation keeps the starting symmetry unless such an order lowers it. All this is at 0 K, for perfectly ordered crystals, without zero-point energy, spin–orbit coupling or a Hubbard U. VASP gives the energies, forces and stresses, and our own optimiser moves the atoms and the cell, with the stress corrected for the finite cutoff."}, "structure": {"cell": {"a": 4.455}, "sites": [["Rb", "1a", 0, 0, 0], ["Ca", "1b", 0.5, 0.5, 0.5], ["F", "3c", 0, 0.5, 0.5]], "relaxed_in": "optB86b-vdW", "starting_structure": "a measured one from the Crystallography Open Database", "before_relaxation": {"space_group": "Pm-3m", "cell": {"a": 4.445}, "sites": [["Rb", "1a", 0, 0, 0], ["Ca", "1b", 0.5, 0.5, 0.5], ["F", "3c", 0, 0.5, 0.5]]}}, "values": {"volume_Å3_per_atom": 17.69, "density_g_per_cm3": 3.43, "formation_energy_eV_per_atom": -3.625, "band_gap_eV": 6.62, "least_direct_gap_eV": 6.75, "magnetic_order": "none"}, "measured": ["Measured at an unlisted temperature: a = 4.445 Å (Journal of Physics C 14, 1713, 1981; COD 1530112). The relaxed volume is 0.7% larger."], "notes_on_the_results": {"notes": ["Relaxed RbCaF₃: space group Pm-3m, 5 atoms in the primitive cell, 17.69 Å³ per atom, 3.43 g/cm³", "Neighbours: Rb has 12 F at 3.15 Å [RbF₁₂ cuboctahedron]. Ca has 6 F at 2.23 Å [CaF₆ octahedron]. F has 2 Ca at 2.23 Å (180° apart) and 4 Rb at 3.15 Å. The shortest Rb–Ca distance is 3.86 Å.", "Formation energy: −3.625 eV per atom, from bcc Rb (space group Im-3m), fcc Ca (space group Fm-3m) and F₂ molecules.", "Magnetism: no moments survive from a start with parallel spins.", "Band gap (optB86b-vdW): 6.62 eV, indirect, from R to Γ. The least direct gap is 6.75 eV, at Γ."]}, "run_times": {"this_calculation": ["VASP, optB86b-vdW single point, 2 runs (5 atoms): 20 s (54 k-points, spin-polarised, light settings) and 25 s (256 k-points) on 16 vCPUs (AMD EPYC).", "The learned potential PET-OMat, finite-difference Hessian to precondition DFT's relaxation (5 atoms): 6 s on 4 vCPUs (AMD EPYC).", "VASP, optB86b-vdW relaxation (5 atoms, 54 k-points, 3 steps): 60 s on 16 vCPUs (AMD EPYC).", "VASP, optB86b-vdW single point with band energies (5 atoms, 5×5×5 k-mesh, bands at 67 k-points): 31 s on 16 vCPUs (AMD EPYC).", "Together these used 37 vCPU-minutes."]}}